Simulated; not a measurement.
{"formula": "LiMg2Ga", "space_group": "Fm-3m", "property": "dilute substitutional solute", "of": {"solute": "Sn"}, "method": {"name": "r²SCAN supercell, relaxed in a fixed cell and corrected for its strain", "program": "dft", "known_error": "In pure non-magnetic metals, plain r²SCAN missed 22 measured heats of solution by 0.13 eV on average and up to 0.5, 32 changes of volume by 0.6 Å³ and up to 3.8, with transition metals' the worst, and 18 bindings with a vacancy by 0.07 eV and up to 0.2, and all three heats at saturation were 0.3 to 0.7 eV too high; no compound was checked."}, "notes": ["One atom of Sn took the place of one of Ga or Mg or Li in a supercell of 48 atoms that repeats every 9.4 Å, and the atoms were relaxed in the fixed cell. Each of three unlike sites was calculated."], "structure": {"cell": {"a": 6.616}, "sites": [["Li", "4a", 0, 0, 0], ["Mg", "8c", 0.25, 0.25, 0.25], ["Ga", "4b", 0.5, 0.5, 0.5]], "relaxed_in": "r²SCAN", "starting_structure": "a measured one from the Crystallography Open Database"}, "values": {"replaces": "Ga", "heat_of_solution_from_its_element_eV": -0.48, "chemical_potential_of_the_replaced_atom_for_that_heat_from_its_element_eV": -0.6, "heat_of_solution_at_saturation_eV": 0.72, "change_of_volume_Å3_per_solute_atom": 12.4, "strongest_binding_with_a_neighbouring_vacancy_eV": null}, "ground_state": {"method": "r²SCAN", "program": "dft", "energy_above_hull_meV_per_atom": 3, "magnetic_order": "none"}, "notes_on_the_results": {"notes": ["With a vacancy of Mg at 2.86 Å, a check fails. One Li lies 5.5 Å away, about as far as the supercell reaches, yet its bond to one Ga, which is 4.7 Å from the defect, goes from 3.31 to 3.05 Å. So the distortion may be that of the defect and its copies together, and a lone one's may differ. So any figure below for the binding energy is only as calculated, and doesn't count as a value.", "Its heat of solution on Ga is −0.48 eV, counted from grey Sn (space group Fd-3m), so dissolving it gives off heat. That is for the growth of the host that favours the solute most, with a chemical potential, counted from the element at 0 K, of −0.60 eV for Ga, in equilibrium with elemental Mg, solid Li₃Mg₄Ga₂ from Alexandria and solid LiMg₄Ga₂ from Alexandria. The heat would be 0.78 eV on Mg and 0.97 eV on Li, in the growth that favours each. At saturation the heat on Ga is 0.72 eV, with chemical potentials, counted from the elements at 0 K, of −1.20 eV for Sn and −0.60 eV for Ga, in equilibrium with elemental Mg, solid Li₃Mg₄Ga₂ from Alexandria, solid LiMg₄Ga₂ from Alexandria and solid Li₁₄MgSn₄ (structure by analogy). That heat depends on how stable solid Li₃Mg₄Ga₂, solid LiMg₄Ga₂ and solid Li₁₄MgSn₄ really are, for which only a predicted structure was used. The higher the heat at saturation, the less dissolves. r²SCAN puts grey tin about 0.1 eV too low beside the metal, which raises a heat that is counted from it.", "With the Sn on Ga, relaxing moves the nearest atoms: 8 Mg by 0.13 Å outwards; 6 Li by 0.04 Å inwards on average. The Sn stays on the site, and as nearest neighbours has 8 Mg at 3.00 Å and 6 Li at 3.24 to 3.28 Å. By the cell's stress and the host's bulk modulus, each atom of Sn would swell the crystal by 12.4 Å³, or 68% of a mean atom's volume. For the fixed cell's strain, 0.02 eV has been taken off its energy there. For a large misfit, larger cells changed the heats by up to 0.2 eV in our three tests, and may change them by more. This state has no moments, and no run started with one on the solute.", "On Mg the Sn would change the volume by +10.9 Å³, and has 4 Li at 2.87 Å, 4 Ga at 2.98 Å and 6 Mg at 3.29 to 3.34 Å. On Li it would change the volume by +18.0 Å³, and has 8 Mg at 2.92 Å and 6 Ga at 3.37 Å.", "Its binding energy with a vacancy of Mg at 2.86 Å is 0.23 eV, so they attract. There the Sn, which is on Ga, moves 0.03 Å away from the empty site. With other neighbours it is 0.03 eV for Li at 3.31 Å. Each is counted from the solute and the vacancy in cells of their own, with every cell corrected for its strain. A lone vacancy takes −0.33 eV on Mg and −0.24 eV on Li, in the growth for which the heat of solution is given.", "No site between the atoms was calculated. Each cell was relaxed again after the Sn, or a lone vacancy's neighbour, had been pushed 0.3 Å off its place, so that no symmetry could hold it. That gained no more than 0.02 eV. A lower form may still have been missed. Zero-point motion and the entropy of vibrations are left out."]}, "run_times": {"this_property": ["Choice of a supercell: 4 s on 16 vCPUs (Intel Xeon).", "r²SCAN single point, 3 runs (4 atoms, 12×12×12 k-mesh): 4 to 5 s each on 4 vCPUs (Intel Xeon), summing to 13 s.", "r²SCAN single point, 7 runs (144 k-points): from 39 s to 4.1 min (both of those: 47 atoms) on 16 vCPUs (Intel Xeon), summing to 13 min.", "r²SCAN relaxation in a fixed cell, 21 runs (18 k-points): from 10 s (48 atoms, 3 steps) to 1.8 min (47 atoms, 10 steps) on 16 vCPUs, summing to 14 min.", "Together these used 7.2 vCPU-hours.", "Its runs, timed or not, include those on the perfect crystal, but not any shared ones behind its elements' energies and its competing phases."]}}